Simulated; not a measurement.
{"formula": "La2Y3Au4", "space_group": "P2_1/c", "property": "orbital make-up of the electronic states", "method": {"name": "r²SCAN, with Löwdin's projections of the states", "program": "our DFT code", "known_error": "In our tests on 61 crystals, our DFT code and VASP agreed within 0.05 eV on a centre and 1 point on a share nine times in ten, but another choice of orbitals often changes a share by 10 to 60% of itself, and typically moves a centre by 0.1 eV, or by 0.3 for an early metal's d and 0.7 for a metal's p."}, "notes": ["Our DFT code projects the states on free atoms' orbitals, made orthogonal by Löwdin's method, and our own script averages over energy, so counts and shares are approximate.", "A shell's centre is the mean energy of the middle 80% of its filled states, over all its element's atoms, and its marks are the means around their 10% and 90% points. Its count includes its share of the bonds, so a formally empty shell has one too.", "Energies are from the Fermi level, and states are counted down to −12 eV, or −17 for La 5d and Y 4d. A shell may have gaps between its marks, so its centre is a mean and needn't be a level. Weight in a distant band can pull a mark far out, and the centre too.", "Densities of states are of both spins, and are converged to about 5%, except beside narrow peaks and in dips. Those at the Fermi level are averaged over about 0.1 eV, so beside a steep edge they take in its tail.", "The rest of the states lies in shells that aren't named, such as most elements' outer s, or in no orbital, as between the atoms. Most metals' empty p shells aren't projected on, so their neighbours' counts and shares take in part of that weight.", "The d shells of La and Y are wide enough to take in part of the neighbours' states, so their weight in the filled states and at the Fermi level can be too high.", "The f shell of La is empty in the free atom, so its count is mixed in from other states, and its weight in the filled states and at the Fermi level depends much on the projection.", "These states are calculated without spin–orbit coupling, which would split Au 5d."], "structure": {"cell": {"a": 7.826, "b": 7.633, "c": 8.568, "beta": 110.52}, "sites": [["La", "4e", 0.3071, 0.1708, 0.4053], ["Y", "2a", 0, 0, 0], ["Y", "4e", 0.2554, 0.6502, 0.2479], ["Au", "4e", -0.0166, 0.133, 0.6252], ["Au", "4e", 0.4013, 0.5483, 0.6179]], "relaxed_in": "r²SCAN", "starting_structure": "a calculated one from the Alexandria database"}, "values": {"filled_shells": {"La 5d": {"electrons_per_atom": 2.2, "centre_eV": -1.88, "lower_mark_eV": -5.3, "upper_mark_eV": -0.1}, "La 4f": {"electrons_per_atom": 0.1, "centre_eV": -1.72, "lower_mark_eV": -5.1, "upper_mark_eV": -0.1}, "Y 4d": {"electrons_per_atom": 2.1, "centre_eV": -2.16, "lower_mark_eV": -5.5, "upper_mark_eV": -0.2}, "Au 5d": {"electrons_per_atom": 9.5, "centre_eV": -5.11, "lower_mark_eV": -5.7, "upper_mark_eV": -4.5}}, "states_at_the_fermi_level_per_eV_per_atom": 1.01, "mean_states_per_eV_per_atom_in_ranges_from_the_fermi_level": {"−1.5 to 0 eV": 0.66, "−0.3 to 0 eV": 1.02, "0 to 0.3 eV": 0.86, "0 to 1.5 eV": 1.15}, "shares_at_the_fermi_level_percent": {"Y 4d": 37, "La 5d": 32, "La 4f": 3, "Au 5d": 3, "the rest": 25}, "states_at_the_fermi_level_per_eV_per_atom_of_its_element": {"La 5d": 1.46, "La 4f": 0.15, "Y 4d": 1.11, "Au 5d": 0.069}}, "ground_state": {"method": "r²SCAN", "program": "our DFT code", "energy_above_hull_meV_per_atom": 24, "magnetic_order": "none"}, "notes_on_the_results": {"notes": ["Within 1.5 eV of the Fermi level the density of states, per eV and atom and averaged over about 0.1 eV, is highest (1.44) at +1.25 eV. Within 1.5 eV of the Fermi level it is lowest (0.42) at the lower end of that range."]}, "run_times": {"this_property": ["Our DFT code, r²SCAN single point with density of states (18 atoms, 5×5×5 k-mesh, 648-point k-mesh for the density of states): 80 s on 16 vCPUs (AMD EPYC)."]}}